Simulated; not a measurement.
{"formula": "BaMnO3", "space_group": "P6_3/mmc", "property": "the electronic and static permittivities, Born charges and optical vibrations at Γ", "method": {"name": "the dielectric response, starting from the crystal as relaxed in HSE06+D3", "program": "our DFT code", "as_run": ["Our DFT code calculated the response to a field and the vibrations at Γ by perturbation theory in HSE06+D3, for the relaxed crystal, in its magnetic order and averaged over that order's domains. The force constants come from a coarser k-mesh than usual, on which soft polar vibrations come out too soft."], "in_general": "Perturbation theory gives the electronic permittivity and, except in most magnets, the Born charges. Where it can't take the ground state's functional, another stands in. Harmonic vibrations give the ions' part. Against measurements, r²SCAN's electronic permittivity was typically 5% off (HSE06's 2%), at worst 31% high or 66% low, and the top frequency 3%. Across 120 crystals, r²SCAN's static permittivity was typically 4% off below 20, and 21% above. Our DFT code gives the electrons' response and force constants. A repeat uses VASP. Our own scripts take slopes where runs give only forces or Berry phases, impose symmetry and sum rules, find the modes, and apply Gonze and Lee's formulas."}, "notes": ["Our DFT code calculated the response to a field and the vibrations at Γ by perturbation theory in HSE06+D3, for the relaxed crystal, in its magnetic order and averaged over that order's domains. The force constants come from a coarser k-mesh than usual, on which soft polar vibrations come out too soft."], "caution": "Some of these results are doubtful; see the notes after them.", "values": {"electronic_permittivity": null, "static_permittivity": null, "refractive_index": null, "birefringence": null, "lowest_optical_vibration_at_Γ_in_cm⁻¹": null, "highest_vibration_at_Γ_without_the_longitudinal_shift_in_cm⁻¹": null, "highest_vibration_at_Γ_with_the_longitudinal_shift_in_cm⁻¹": null}, "structure": {"cell": {"a": 5.641, "c": 4.783}, "sites": [["Ba", "2c", "1/3", "2/3", 0.25], ["Mn", "2a", 0, 0, 0], ["O", "6h", 0.8512, 0.7024, 0.25]], "relaxed_in": "HSE06+D3", "starting_structure": "a calculated one from the Materials Project"}, "notes_on_the_results": {"notes": ["This tool's values are printed only as calculated, and are too unsure to count as results. It has a soft vibration that may be polar, which may need a finer k-mesh than is used for a cell of this size.", "Electronic permittivity ε∞, with the ions held: 3.86 in the plane of a and b and 5.94 along c, with a mean of 4.55. Well below the gap and above the vibrations, the mean gives a refractive index of 2.134, and the birefringence is 0.471, with the higher index for a field along c.", "Born charges in e, as means over directions: Ba +3.00 (principal values +2.63, +3.19 and +3.19), Mn +3.52 (principal values +2.05, +2.05 and +6.46), O −2.17 (principal values −3.03, −2.19 and −1.30).", "The static permittivity is too unsure to count as a result. A polar vibration, at 29 cm⁻¹, is too near zero to tell whether the crystal would distort, since for such a vibration a real frequency under 59 cm⁻¹ can't be told from an imaginary one. As calculated, the static permittivity would be 12.2 in the plane of a and b and 140 along c, with a mean of 54.8. The polar vibrations' mean frequency, weighted by what each adds and taken over inverse squares, is only roughly 33 cm⁻¹.", "Optical vibrations at Γ, without the longitudinal shift, run from 29 to 699 cm⁻¹, and number 27. The lowest one's kinetic energy is 43% Ba, 29% Mn and 28% O, and the highest one's 100% O. With the field that a long polar wave brings, the highest frequency in any direction is 718 cm⁻¹, and that vibration's kinetic energy is 67% O and 33% Mn."], "on_the_method": {"caveats": ["This tool's values are printed only as calculated, and are too unsure to count as results. It has a soft vibration that may be polar, which may need a finer k-mesh than is used for a cell of this size.", "The static permittivity is too unsure to count as a result. A polar vibration, at 29 cm⁻¹, is too near zero to tell whether the crystal would distort, since for such a vibration a real frequency under 59 cm⁻¹ can't be told from an imaginary one."]}}, "run_times": {"this_calculation": ["Our DFT code, HSE06+D3 DFPT Γ-point phonons with their ground state (20 atoms, 18 k-points, spin-polarised): 27 min on 32 vCPUs (AMD EPYC).", "Our DFT code, HSE06 single point (20 atoms, 18 k-points, spin-polarised): 31 s on 16 vCPUs (AMD EPYC).", "Our DFT code, HSE06 DFPT permittivity and Born charges with their ground state, 2 runs (20 atoms, spin-polarised): 10 min (18 k-points) and 25 min (64 k-points) on 32 vCPUs (AMD EPYC).", "Together these used 33 vCPU-hours."]}}